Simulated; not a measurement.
{"formula": "YS2Br2", "space_group": "P-1", "property": "relaxed structure and formation energy", "method": {"name": "r²SCAN+rVV10", "program": "dft", "known_error": "On layered crystals in our tests, it missed measured formation enthalpies by 0.08 eV per atom and volumes by 1.9% on average. Its competing phases and elements may have used any of our builds. Put on one zero, their energies agreed within 0.13 meV per atom in nine of ten, but about one magnetic run in fifty ended in another state."}, "notes": ["The hull is built from a list of measured and predicted phases of these elements, in the same method. Most of those were relaxed by a learned potential and then loosely by DFT, which in a few left the potential's cell as it was.", "In our tests the cohesive energies of 22 transition metals missed by 0.4 eV per atom on average, and a compound carries its elements' errors in proportion.", "A label such as S1 counts that element's sites, in the structure's order.", "Our list of phases has no other structure of this formula, so none was compared.", "The gap in r²SCAN+rVV10 is typically 20 to 30% too narrow, by our tests."], "values": {"formation_energy_eV_per_atom": -1.487, "energy_above_hull_meV_per_atom": 57, "cohesive_energy_eV_per_atom": 4.18, "band_gap_eV": 1.72, "gap_is_direct": false, "least_direct_gap_eV": 1.76, "density_g_per_cm3": 3.33, "volume_Å3_per_atom": 31.22, "magnetic_order": "none", "dimensions_of_bonding": 2, "is_polar": false, "nearest_neighbours_Å": {"S–S": 1.99, "Y–Br": 2.78}, "neighbours": {"Y": "4 Br at 2.78 to 2.87 Å and 4 S (2 at 2.82 and 2 at 2.83 Å)", "S1": "1 S at 1.99 Å and 2 Y at 2.83 Å", "S2": "1 S at 1.99 Å and 2 Y at 2.82 Å", "Br1": "2 Y at 2.78 and 2.86 Å (98° apart)", "Br2": "2 Y at 2.79 and 2.87 Å (98° apart)"}, "lowest_mixture_of_other_formulas": [{"formula": "YBr3", "space_group": "C2/m", "share_of_atoms": 0.533, "formation_energy_eV_per_atom": -2.13, "structure_is_from": "the Materials Project"}, {"formula": "S", "share_of_atoms": 0.267}, {"formula": "YS2", "space_group": "P2_1/c", "share_of_atoms": 0.2, "formation_energy_eV_per_atom": -2.037, "structure_is_by_analogy": true}], "energy_above_that_mixture_meV_per_atom": 57}, "structure": {"cell": {"a": 7.267, "b": 7.616, "c": 7.511, "alpha": 117.7, "beta": 88.95, "gamma": 118.51}, "sites": [["Y", "2i", 0.1656, 0.3327, -0.0017], ["S", "2i", 0.0487, 0.1575, 0.2689], ["S", "2i", 0.2134, 0.9632, 0.9359], ["Br", "2i", 0.1464, 0.7192, 0.2787], ["Br", "2i", 0.4129, 0.3918, 0.7202]], "relaxed_in": "r²SCAN+rVV10", "before_relaxation": {"source": "a calculated one from the Open Quantum Materials Database", "space_group": "P-1", "cell": {"a": 7.433, "b": 7.706, "c": 7.947, "alpha": 114.79, "beta": 90.13, "gamma": 118.81}, "sites": [["Y", "2i", 0.1678, 0.3366, 0], ["S", "2i", 0.0456, 0.1391, 0.2458], ["S", "2i", 0.2085, 0.9691, 0.9452], ["Br", "2i", 0.122, 0.6872, 0.2602], ["Br", "2i", 0.4182, 0.3928, 0.7399]]}}, "notes_on_the_results": {"notes": ["DFT reaches this structure both by itself and after a learned potential has taken the relaxation's first steps. No distortion of lower symmetry was looked for, except any that an order of spins or orbitals brings, so the crystal may be unstable against one.", "Through its 4 S and 4 Br, Y shares a face with 1 Y, and edges with 2 Y.", "The strongest bonds, judged by their lengths, form layers, and the shortest contact between those is S–Br at 3.45 Å.", "The formation energy is relative to hcp Y (ferromagnetic in r²SCAN+rVV10, unlike the real metal; the moments lower that metal by about 40 meV per Y atom), orthorhombic S₈ and solid Br₂.", "No moments survive from a start with parallel spins.", "The band gap is indirect, from the zone-boundary point k = (0, 0.5, −0.5) to a point near k = (−0.09, 0.11, 0.16). The least direct gap lies at Γ. Here k is in the reciprocal axes of the conventional cell."]}, "run_times": {"relaxation_and_ground_state": ["The learned potential PET-MAD, first guess at the structure, which DFT may not use (10 atoms): 16 s on 4 vCPUs (Intel Xeon).", "r²SCAN+rVV10 single point (10 atoms, 36 k-points, spin-polarised): 4 s on 16 vCPUs (AMD EPYC).", "r²SCAN+rVV10 single point (10 atoms, 3×3×3 k-mesh, spin-polarised): 15 s on 4 vCPUs (Intel Xeon).", "r²SCAN+rVV10 relaxation, 4 runs (10 atoms): from 5 s (3×3×3 k-mesh, 2 steps) to 13 s (5×5×5 k-mesh, 2 steps) on 16 vCPUs (Intel Xeon), summing to 34 s.", "r²SCAN+rVV10 single point with band energies, 2 runs (10 atoms, 36 k-points): 4 s (bands at 69 k-points) and 9 s (bands at 155 k-points) on 16 vCPUs.", "Together these used 16 vCPU-minutes."]}}